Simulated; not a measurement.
{"formula": "In2S3", "space_group": "Imm2", "property": "electronic permittivity and Born charges", "method": {"name": "HSE06 perturbation theory, with the ions held, on the structure from r²SCAN+rVV10", "program": "dft", "known_error": "In our tests of HSE06 on 19 crystals without moments, the electronic permittivity was typically 2% from the measured one, and at worst 35% too low."}, "notes": ["The indices and the reflectance, at normal incidence, hold well below the gap and above the vibrations, and the polarisability is by Clausius and Mossotti's relation. A single permittivity is a mean over directions, and the single index and the reflectance follow from the mean electronic permittivity. The principal indices are listed lowest first, and the birefringence is their spread.", "Tensors have x along a and y in the plane of a and b, and a Born tensor is that of the atom at its site's listed position, with a row for each direction of the field. An element's sites are numbered in the structure's order.", "The structure's stability wasn't tested in HSE06.", "The remaining notes are on the crystal's structure and ground state.", "The gap in r²SCAN+rVV10 is typically 20 to 30% too narrow, by our tests."], "caution": "Some of these results are doubtful; see the notes after them.", "values": {"electronic_permittivity": 5.36, "refractive_index": 2.32, "principal_refractive_indices": [2.285, 2.322, 2.341], "birefringence": 0.057, "reflectance_below_the_gap": 0.158, "electronic_polarisability_Å3_per_formula_unit": 18.3, "electronic_permittivity_tensor": [[5.39, 0, 0], [0, 5.48, 0], [0, 0, 5.22]], "born_charges_e": [{"site": "In", "mean": 2.84, "tensor": [[2.99, 0, 0], [0, 2.94, -0.63], [0, 0.64, 2.58]]}, {"site": "S1", "mean": -1.64, "tensor": [[-0.99, 0, 0], [0, -2.55, 0], [0, 0, -1.36]]}, {"site": "S2", "mean": -2.02, "tensor": [[-2.5, 0, 0], [0, -1.66, -0.74], [0, -0.7, -1.9]]}]}, "measured": ["Measured on In2S3 (β, I41/amd): electronic permittivity 6.5 (300 K, n-type).", "Measured on In2S3 (I41/amd): electronic permittivity 6.5.", "Measured on In2S3 (γ, P-3m1): refractive index 2.84 (300 K, Sb-doped).", "Measured on In2S3 (γ, P-3m1): refractive index 3.06 (300 K, As-doped)."], "structure": {"cell": {"a": 3.944, "b": 11.964, "c": 5.482}, "sites": [["In", "4d", 0, 0.1565, 0], ["S", "2a", 0, 0, 0.2718], ["S", "4d", 0, 0.3409, 0.2165]], "relaxed_in": "r²SCAN+rVV10", "starting_structure": "a calculated one from the Alexandria database"}, "ground_state": {"method": "r²SCAN+rVV10", "program": "dft", "energy_above_hull_meV_per_atom": 69, "magnetic_order": "none"}, "notes_on_the_results": {"notes": ["Those differ slightly, which adds to the error of any difference between the runs, and can by itself fail a check.", "The field's k-mesh was a little too coarse. So HSE06's response is corrected by two thirds of the change that r²SCAN shows from that mesh to a converged one, since HSE06's electronic permittivity changed by about that share in our tests. Uncorrected, the mean electronic permittivity is 5.29.", "Where the gap without exact exchange is narrow or closed, as it is here, HSE06's electronic permittivity can be far off.", "The remaining notes are on the crystal's structure and ground state.", "The crystal lies 69 meV per atom above another structure of this formula, a measured one (COD 4000813) in space group I4_1/amd."]}, "run_times": {"this_property": ["HSE06 single point (5 atoms, 64 k-points): 15 s on 16 vCPUs (Intel Xeon).", "HSE06 DFPT permittivity and Born charges with their ground state (5 atoms, 64 k-points): 9.8 min on 16 vCPUs (Intel Xeon).", "r²SCAN DFPT permittivity and Born charges with their ground state (5 atoms, 64 k-points): 88 s on 4 vCPUs (Intel Xeon).", "r²SCAN DFPT permittivity and Born charges with their ground state (5 atoms, 200 k-points, further k-points of its own for the field's response): 35 s on 16 vCPUs (Intel Xeon).", "Together these used 2.9 vCPU-hours."]}}